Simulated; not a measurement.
{"formula": "YNi5Sn2", "space_group": "Immm", "property": "optical response and colour of a metal", "method": {"name": "r²SCAN", "program": "dft", "known_error": "In our tests on 21 metals, its reflectance near 633 nm missed the measured one by 4 percentage points in the median, but by 19 to 28 in copper, TiN and AuAl₂, and in an earlier test by 38 in VN."}, "notes": ["The spectrum is that of independent particles, without local fields or spin–orbit coupling. The free electrons' damping isn't calculated, but taken as 0.1 eV. The transitions between bands are smeared by 0.1 eV, and their lifetimes, which would smooth peaks and dips, are left out.", "A reflectance is a flat surface's at normal incidence, and the colour is that of its mirror reflection in daylight. They and ε are means over polarisations. The film is free-standing and has that mean ε, and the sunlight is AM1.5G. The sphere is far smaller than the wavelength, and a value for a range is a mean over photon energy.", "The lowest plasmon is taken as the first energy at which ε₁ rises through zero with an ε₂ under 2, or under 5 if that zero is sharp. The strongest peak of energy loss can lie far higher. Over 8 eV ε₁ often grazes zero, so the plasmon can be many eV wide, and another zero could have counted. Its energy hasn't been tested against measurement."], "caution": "The crystal's structure or ground state is in some doubt; see the notes after the results.", "structure": {"cell": {"a": 3.731, "b": 6.427, "c": 10.558}, "sites": [["Y", "2a", 0, 0, 0], ["Ni", "2d", 0.5, 0, 0.5], ["Ni", "8l", 0, 0.1877, 0.3866], ["Sn", "4j", 0.5, 0, 0.2576]], "relaxed_in": "r²SCAN", "starting_structure": "a calculated one from the Alexandria database"}, "values": {"unscreened_plasma_energy_of_free_electrons_eV": 3.73, "least_unscreened_plasma_energy_over_polarisations_eV": 3.61, "polarisation_of_plasmon_and_onset": "none, as they are those of the mean ε", "lowest_plasmon_eV": 14.38, "interband_onset_eV": null, "reflectance_percent": {"450 nm": 43, "550 nm": 48, "633 nm": 56, "650 nm": 58}, "permittivity_at_633_nm": {"ε1": -5.1, "ε2": 12}, "interband_ε2": {"0.5 eV": 93, "0.75 eV": 66, "1 eV": 41, "1.25 eV": 29, "1.5 eV": 21, "2 eV": 12, "3 eV": 11, "5 eV": 8.4}, "plasmonic_quality_−ε1/ε2_at_633_nm": 0.42, "colour_CIELAB": {"L*": 75, "a*": 4, "b*": 6, "C*": 7}, "sunlight_absorbed_by_an_opaque_piece_percent": 38, "daylight_through_a_10_nm_film_percent": 36, "width_of_hyperbolic_range_eV": 0.0, "absorption_of_a_small_sphere_in_water_um2_per_um3": {"400 to 700 nm": 21, "700 to 1350 nm": 5.0}, "mean_interband_ε2_from_800_to_2500_nm": 46}, "ground_state": {"method": "r²SCAN", "program": "dft", "energy_above_hull_meV_per_atom": 132, "magnetic_order": "none"}, "notes_on_the_results": {"notes": ["The free electrons' plasma energy is 3.73 eV (3.8 along a, 3.8 along b and 3.6 along c). The mean ε₁ first rises through zero at 2.56 eV, but with an ε₂ of 11 that is too damped to count as a plasmon. The lowest zero that is sharp, or has little loss, is the plasmon at 14.38 eV.", "The mean ε₂ of the transitions between bands is already over 1 at 0.3 eV, the lowest energy that is looked at, so no onset is given. A clear window, in which it stays under 1 just above the plasmon, is looked for only where the plasmon lies under 5 eV.", "At 633 nm, depending on the polarisation, it reflects 55% along a, 54% along b and 58% along c, a contrast of 4 points.", "The absorption of a small sphere of it in water has no strong, clear peak between 0.5 and 5 eV, but rises to 62 μm² per μm³ by 5 eV. The sphere's plasmon needs ε₁ near −3.5 and a small ε₂.", "From 2.44 eV to 3.77 eV, ε₁ is negative for one polarisation and positive for another, and that is the widest of several such stretches. But to count as hyperbolic it has to be larger in size than ε₂ in both, and no such range is 0.05 eV wide. Within that stretch it comes nearest at 3.29 eV, where ε is 2.1 + 12i along a, 2.4 + 11i along b and −2.4 + 11i along c.", "The remaining notes are on the crystal's structure and ground state.", "Started from a learned potential's guess instead, DFT relaxes the crystal into another form, with space group Immm and 15.64 Å³ per atom, which is 16 meV per atom lower, and which the energy above the hull doesn't count."]}, "run_times": {"this_property": ["r²SCAN single point with independent-particle optics (8 atoms, 480 k-points, 240-point k-mesh for the optics, 136 bands, k·p interpolation between the k-points): 3.7 min on 4 vCPUs (Intel Xeon)."]}}